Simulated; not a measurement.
{"formula": "Zr2RuGa3", "space_group": "P6_3/mmc", "property": "electric field gradients and quadrupole couplings", "method": {"name": "r²SCAN", "program": "dft", "known_error": "In our tests on 74 crystals, none a known magnet or with a U, 83 quadrupole couplings lay typically 10% from the measured ones, but small ones can be far off, and in four salts with nearly degenerate d orbitals Fe's Mössbauer splittings were mostly 1.6 to 3 times too large."}, "notes": ["The gradients are for atoms at rest. Vzz is the tensor's principal value of largest size. A coupling is the size of eQVzz/h, for the isotope's tabulated quadrupole moment Q (Stone, IAEA, INDC(NDS)-0833, 2021).", "The gradients are those of the magnetic state, whose order, uneven filling of the orbitals or slight distortion can give a site a gradient or an asymmetry that the structure's symmetry forbids. Where it makes a site's atoms differ, the largest is given. An NQR line leaves out the hyperfine field of that order, which would split it."], "caution": "Some of these results are doubtful; see the notes after them.", "structure": {"cell": {"a": 5.243, "c": 8.412}, "sites": [["Zr", "4f", "1/3", "2/3", 0.0573], ["Ru", "2a", 0, 0, 0], ["Ga", "6h", 0.832, 0.664, 0.25]], "relaxed_in": "r²SCAN", "starting_structure": "a calculated one from the Alexandria database"}, "values": {"sites": {"Zr": {"Vzz_1e21_V_per_m2": 2.5, "asymmetry": 0.0, "isotope": "91Zr", "quadrupole_coupling_size_MHz": 10.6, "highest_NQR_line_MHz": 3.19}, "Ru": {"Vzz_1e21_V_per_m2": 4.82, "asymmetry": 0.0, "isotope": "101Ru", "quadrupole_coupling_size_MHz": 53.6, "highest_NQR_line_MHz": 16.1}, "Ga": {"Vzz_1e21_V_per_m2": -7.85, "asymmetry": 0.26, "Vzz_axis": "along c", "isotope": "69Ga", "quadrupole_coupling_size_MHz": 32.5, "highest_NQR_line_MHz": 16.4}}}, "ground_state": {"method": "r²SCAN", "program": "dft", "energy_above_hull_meV_per_atom": 26, "magnetic_order": "ferromagnetic"}, "notes_on_the_results": {"notes": ["By Löwdin's projections, Ga's p orbital along the axis of Vzz holds 0.94 electrons, and the two across it 0.74 each on average. These counts move charge from anions to cations, so they compare only between sites with like neighbours, and to about 0.03 electron. In our tests an imbalance of under 0.2 electron followed the gradient poorly.", "At Zr and Ru, a coarser mesh of k-points may change the gradient by up to a quarter, or by 0.04 × 10²¹ V/m² where it is small.", "The remaining notes are on the crystal's structure and ground state.", "DFT often gives a metal weak moments that the real one lacks, so this one's may not be real."]}, "run_times": {"this_property": ["r²SCAN single point with electric field gradients, 2 runs (12 atoms, spin-polarised): 22 s (600 k-points) and 40 s (1,152 k-points) on 16 vCPUs (AMD EPYC).", "r²SCAN single point (12 atoms, 600 k-points, spin-polarised): 33 s on 16 vCPUs (AMD EPYC).", "Together these used 25 vCPU-minutes."]}}